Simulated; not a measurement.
{"formula": "Cr2N", "space_group": "P-31m", "property": "electric field gradients and quadrupole couplings", "method": {"name": "r²SCAN", "program": "dft", "known_error": "In our tests on 74 crystals, none a known magnet or with a U, 83 quadrupole couplings lay typically 10% from the measured ones, but small ones can be far off, and in four salts with nearly degenerate d orbitals Fe's Mössbauer splittings were mostly 1.6 to 3 times too large."}, "notes": ["The gradients are for atoms at rest. Vzz is the tensor's principal value of largest size. A coupling is the size of eQVzz/h, for the isotope's tabulated quadrupole moment Q (Stone, IAEA, INDC(NDS)-0833, 2021). A site's number counts its element's sites in the structure's order.", "The remaining notes are on the crystal's structure and ground state.", "A real form can lie above another if it is made at high pressure or temperature. DFT can also misrank two forms, as r²SCAN puts rutile above anatase, and hcp Co above bcc.", "r²SCAN can give a metal moments that are too large, or that the real one lacks, and can choose the wrong order.", "r²SCAN puts the magnetic metals Cr, Fe and Co too low in energy beside many of their compounds, so this crystal's energy above the hull may be too high."], "caution": "Some of these results are doubtful; see the notes after them.", "values": {"sites": {"Cr": {"Vzz_1e21_V_per_m2": 2.44, "asymmetry": 0.27, "isotope": "53Cr", "quadrupole_coupling_size_MHz": 8.85, "highest_NQR_line_MHz": 4.48}, "N1": {"Vzz_1e21_V_per_m2": -0.66, "asymmetry": 0.37, "Vzz_axis": "at 23° to its shortest bond (to Cr)", "isotope": "14N", "quadrupole_coupling_size_MHz": 0.326, "highest_NQR_line_MHz": 0.275}, "N2": {"Vzz_1e21_V_per_m2": -0.8, "asymmetry": 0.54, "Vzz_axis": "towards a neighbouring Cr", "isotope": "14N", "quadrupole_coupling_size_MHz": 0.396, "highest_NQR_line_MHz": 0.351}}}, "structure": {"cell": {"a": 4.852, "c": 4.534}, "sites": [["Cr", "6k", 0.3352, 0, 0.2455], ["N", "1a", 0, 0, 0], ["N", "2d", "1/3", "2/3", 0.5]], "relaxed_in": "r²SCAN", "starting_structure": "a measured one from the Crystallography Open Database"}, "ground_state": {"method": "r²SCAN", "program": "dft", "energy_above_hull_meV_per_atom": 138, "magnetic_order": "antiferromagnetic"}, "notes_on_the_results": {"notes": ["By Löwdin's projections, N1's p orbital along the axis of Vzz holds 1.43 electrons, and the two across it 1.40 each on average; N2's p orbital along the axis of Vzz holds 1.43 electrons, and the two across it 1.40 each on average. These counts move charge from anions to cations, so they compare only between sites with like neighbours, and to about 0.03 electron. So small an imbalance says little about the gradient.", "At Cr, a coarser mesh of k-points may change the gradient by up to a quarter, or by 0.04 × 10²¹ V/m² where it is small.", "The gradients are those of the magnetic state, whose order, uneven filling of the orbitals or slight distortion can give a site a gradient or an asymmetry that the structure's symmetry forbids. Where it makes a site's atoms differ, the largest is given. Vzz runs from −1.98 to +2.44 at Cr. An NQR line leaves out the hyperfine field of that order, which would split it.", "The remaining notes are on the crystal's structure and ground state.", "Another structure of this formula, one built by analogy with a form of Mn₂N, in space group Pbcn, lies 11 meV per atom below the crystal.", "In its magnetic order, a distortion strains the crystal by up to 1.1% and shifts atoms by up to 0.08 Å, which is averaged out in the structure that is given."]}, "run_times": {"this_property": ["r²SCAN single point with electric field gradients, 2 runs (18 atoms, spin-polarised): 27 s (480 k-points) and 40 s (980 k-points) on 16 vCPUs (AMD EPYC).", "r²SCAN single point (18 atoms, 480 k-points, spin-polarised): 35 s on 16 vCPUs (AMD EPYC).", "Together these used 27 vCPU-minutes."]}}